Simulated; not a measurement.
{"formula": "Cu2HgSiTe3S", "space_group": "Cm", "property": "point defect", "of": {"defect": "interstitial H"}, "method": {"name": "r²SCAN+rVV10 supercell at one k-point, searched from several starting structures in PBEsol, corrected for its size, and set against HSE06's band edges", "program": "VASP 6.6.1, with our DFT code for the band edges and the permittivity, and pydefect 0.10.1 for the correction", "known_error": "Hydrogen's levels were 0.07 eV from measured ones on average in eight semiconductors; formation energies were 0.5 eV off for Schottky and Frenkel pairs, nearly all in halides, and a like calculation of neutral oxygen vacancies was 0.8 eV off."}, "notes": ["Charges from +1 to −1 were calculated, in a supercell of 48 atoms whose images lie 11.0 Å apart. There, at one mean-value k-point, away from Γ, VASP relaxed twelve defect structures with PBEsol, and then, with r²SCAN+rVV10, the best at each charge that the defect held. A relaxation stops, often at its first step in the second functional, once it is predicted to gain under 4 meV more in the first or 8 meV in the second, and that gain is counted. One that runs out of steps may have up to 50 meV left. The size correction (after Kumagai and Oba) uses a static permittivity of 12.1 to 16.6 by axis, from our DFT code's perturbation theory with r²SCAN. That functional gives this crystal a direct gap of only 0.38 eV, so the permittivity is a rough one, from a coarse k-mesh that avoids the points of high symmetry.", "H₂ is taken as no richer than at 1000 K and 1 bar, and all else is at 0 K. Steam and hydrogen's other gaseous compounds are counted only as solids at 0 K, so in a crystal that hydrogen reduces easily the true formation energy is higher.", "Only its likeliest places were calculated, so a lower one may have been missed. Only the nearest neighbours are listed, so longer bonds may be left out.", "The remaining notes are on the crystal's structure and ground state.", "r²SCAN+rVV10 puts Cu's and Ag's filled d levels too high, so such a compound's gap is typically 0.6 to 1.1 eV too narrow, and can close."], "structure": {"cell": {"a": 8.411, "b": 8.466, "c": 7.002, "beta": 125.91}, "sites": [["Cu", "4b", 0, 0.2233, 0], ["Hg", "2a", 0.5018, 0, 0.4775], ["Si", "2a", 0.0093, 0, 0.455], ["Te", "2a", 0.6353, 0, 0.1895], ["Te", "4b", 0.1296, 0.2261, 0.7465], ["S", "2a", 0.0992, 0, 0.2227]], "relaxed_in": "r²SCAN+rVV10", "starting_structure": "a calculated one from the Open Quantum Materials Database"}, "values": {"host_band_gap_eV": 0.79, "stable_charges": [1, -1], "transition_levels": [{"charges": "+1/-1", "above_valence_band_eV": 0.45, "below_conduction_band_eV": 0.34}], "formation_energy_with_fermi_level_at_valence_band_top_eV": {"+1": 1.17, "-1": 2.08}, "formation_energy_with_fermi_level_in_mid_gap_eV": 1.56, "growth_for_these_energies": {"favours_the_defect": "most", "chemical_potentials_from_elements_at_0_K_eV": {"H": -0.71}, "in_equilibrium_with": ["H₂ gas at 1000 K and 1 bar"]}}, "ground_state": {"method": "r²SCAN+rVV10", "program": "our DFT code", "energy_above_hull_meV_per_atom": 45, "magnetic_order": "none"}, "notes_on_the_results": {"notes": ["Aligned by the mean electrostatic potential, HSE06's valence-band top lies 0.44 eV below r²SCAN+rVV10's, and its conduction-band bottom 0.13 eV above r²SCAN+rVV10's, whose gap is 0.22 eV with the supercell's settings. These values leave out spin–orbit coupling, which narrows the ground state's gap by 0.06 eV. Unless it is said below, a deep level stays put while those edges move, so its depth changes by that edge's shift.", "The level (+1/−1) takes more than one electron at once (negative U), and there the charge 0 lies 0.32 eV higher by a hydrogen-like estimate.", "At a charge of +1, it has 1 S at 1.37 Å, and one Hg atom has moved 0.9 Å away from it. At a charge of −1, it has 1 Si at 1.46 Å, and one Si atom has moved 0.7 Å towards it."]}, "run_times": {"this_property": ["Our DFT code, r²SCAN single point, 2 runs (8 atoms): 10 s (48 k-points) and 29 s (200 k-points) on 4 vCPUs (AMD EPYC).", "Our DFT code, r²SCAN single point with band energies (8 atoms, 120 k-points, bands at 172 k-points): 16 s on 16 vCPUs (AMD EPYC).", "Our DFT code, r²SCAN single point with band energies (8 atoms, 120 k-points, bands at 10 k-points): 18 s on 4 vCPUs (AMD EPYC).", "Our DFT code, HSE06 single point with band energies, 2 runs (8 atoms, 75 k-points): 2.0 min (bands at 2 k-points) and 2.6 min (bands at 5 k-points) on 16 vCPUs (AMD EPYC).", "Our DFT code, HSE06 single point (8 atoms, 75 k-points): 38 s on 16 vCPUs (AMD EPYC).", "Our DFT code, r²SCAN single point with band energies (8 atoms, 100 k-points, bands at 4 k-points): 21 s on 4 vCPUs (Intel Xeon Platinum 8488C).", "Our DFT code, r²SCAN DFPT permittivity and Born charges with their ground state (8 atoms, 45 k-points): 9.5 min on 4 vCPUs (Intel Xeon 6975P-C).", "Our DFT code, r²SCAN DFPT Γ-point phonons with their ground state (8 atoms, 45 k-points): 36 min on 4 vCPUs (AMD EPYC 9R45).", "pydefect, finite-size charge corrections, 12 runs: 2 to 3 s each on 4 vCPUs, summing to 25 s.", "Its runs, timed or not, include those on the perfect crystal, and any on an element, but not those behind its hull of competing phases."]}}